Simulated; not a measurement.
{"formula": "FrPa2F11", "space_group": "Ibam", "property": "relaxed structure and formation energy", "method": {"name": "r²SCAN", "program": "dft", "known_error": "On compounds of Pa to Cm in our tests, with or without rVV10, it missed over 50 measured formation enthalpies by 0.07 to 0.08 eV per atom and 147 volumes by 2.2% on average."}, "notes": ["The values with spin–orbit coupling rest on a further run, with no atom moved. All the others leave it out. With Pa to Cm we haven't tested the coupling's effect on the formation energy against measurement, and it can differ much between functionals and between programs.", "The hull is built from a list of measured and predicted phases of these elements, in the same method. Most of those were relaxed by a learned potential and then loosely by DFT, which in a few left the potential's cell as it was.", "A label such as F1 counts that element's sites, in the structure's order.", "Our list of phases has no other structure of this formula, so none was compared.", "Nearly all the compounds of Fr from which the hull is built are copies of like elements' compounds, so a missing competing phase is likelier than usual.", "Few compounds of Pa have been made, so a missing competing phase is likelier than usual.", "Francium and protactinium have no stable isotopes, so this crystal is radioactive.", "Where empty 5f levels set the gap, that in r²SCAN can be far narrower than a hybrid functional's, and we haven't tested it against measurement.", "With spin–orbit coupling a gap in r²SCAN is usually too narrow, so it needn't be nearer the real one than the gap without."], "structure": {"cell": {"a": 8.567, "b": 10.895, "c": 14.579}, "sites": [["Fr", "4a", 0, 0, 0.25], ["Pa", "8j", 0.1394, 0.3191, 0], ["F", "4d", 0.5, 0, 0], ["F", "8j", 0.1349, 0.7164, 0], ["F", "16k", 0.0931, 0.1993, 0.1072], ["F", "16k", 0.2523, 0.0792, 0.398]], "relaxed_in": "r²SCAN", "before_relaxation": {"source": "a guess, made by putting other elements into another crystal's structure, with its cell estimated from like compounds, by learned potentials and a fit to DFT's volumes", "space_group": "Ibam", "cell": {"a": 8.602, "b": 10.997, "c": 14.011}, "sites": [["Fr", "4a", 0, 0, 0.25], ["Pa", "8j", 0.1385, 0.3186, 0], ["F", "4d", 0.5, 0, 0], ["F", "8j", 0.1369, 0.7129, 0], ["F", "16k", 0.0913, 0.1978, 0.1113], ["F", "16k", 0.2481, 0.0809, 0.3944]]}}, "values": {"formation_energy_eV_per_atom": -3.919, "energy_above_hull_meV_per_atom": 5, "band_gap_eV": 4.7, "gap_is_direct": true, "least_direct_gap_eV": 4.7, "density_g_per_cm3": 4.36, "volume_Å3_per_atom": 24.3, "magnetic_order": "none", "formation_energy_with_spin_orbit_eV_per_atom": -3.935, "band_gap_with_spin_orbit_eV": 4.03, "least_direct_gap_with_spin_orbit_eV": 4.03, "dimensions_of_bonding": 3, "is_polar": false, "nearest_neighbours_Å": {"Pa–F": 2.07, "Fr–F": 3.11}, "neighbours": {"Fr": "8 F (4 at 3.11 and 4 at 3.17 Å)", "Pa": "7 F at 2.07 to 2.38 Å", "F1": "2 Pa at 2.30 Å (180° apart)", "F2": "2 Pa at 2.23 and 2.38 Å (159° apart)", "F3": "1 Pa at 2.08 Å and 1 Fr at 3.11 Å", "F4": "1 Pa at 2.07 Å and 1 Fr at 3.17 Å"}, "lowest_mixture_of_other_formulas": [{"formula": "FrPaF6", "space_group": "R-3", "share_of_atoms": 0.571, "formation_energy_eV_per_atom": -3.846, "structure_is_by_analogy": true}, {"formula": "PaF5", "space_group": "I-42d", "share_of_atoms": 0.429, "formation_energy_eV_per_atom": -4.028, "structure_is_from": "our own calculations"}], "energy_above_that_mixture_meV_per_atom": 5}, "notes_on_the_results": {"notes": ["DFT reaches this structure both by itself and after a learned potential has taken the relaxation's first steps. No distortion of lower symmetry was looked for, except any that an order of spins or orbitals brings, so the crystal may be unstable against one.", "Through its 7 F, Pa shares corners with 3 Pa. That count leaves out Fr.", "The formation energy is relative to bcc Fr (a calculated form, as the solid has never been made), tetragonal Pa and F₂ molecules.", "The relaxed crystal is itself among the listed phases, one built by analogy with a form of CsPa₂F₁₁.", "No moments survive from a start with parallel spins.", "The band gap is direct, at Γ. The conduction bands are as low at the zone-boundary point k = (0, 0, 1), to within 0.01 eV. Here k is in the reciprocal axes of the conventional cell."]}, "run_times": {"relaxation_and_ground_state": ["The learned potential PET-MAD, first guess at the structure, which DFT may not use (28 atoms): 17 s on 4 vCPUs (AMD EPYC).", "r²SCAN single point, 3 runs (28 atoms, 16 k-points): from 49 s to 2.8 min (spin-polarised) on 4 vCPUs (Intel Xeon), summing to 6.1 min.", "r²SCAN single point (28 atoms, 72 k-points): 44 s on 16 vCPUs (Intel Xeon).", "r²SCAN relaxation, 2 runs (28 atoms, 16 k-points): 65 s (5 steps) and 97 s (11 steps) on 16 vCPUs (Intel Xeon).", "r²SCAN single point with band energies, 2 runs (28 atoms, 16 k-points): 18 s (bands at 16 k-points) and 33 s (bands at 46 k-points) on 16 vCPUs (Intel Xeon).", "r²SCAN+SOC single point with band energies, 2 runs (28 atoms, 16 k-points): 4.0 min (bands at 10 k-points) and 19 min (with a search for the band edges over many further k-points) on 16 vCPUs (Intel Xeon).", "Together these used 7.6 vCPU-hours."]}}